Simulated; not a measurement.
{"formula": "MgO", "space_group": "Fm-3m", "property": "point defect", "of": {"defect": "interstitial Au"}, "method": {"name": "DD-RSH-CAM supercell at one k-point, with the atoms relaxed from where r²SCAN left them after a search in PBEsol, and corrected for its size, with r²SCAN's changes of energy in a larger supercell of 160 atoms", "program": "VASP 6.6.1, with our DFT code for the band gap and the permittivities, and pydefect 0.10.1 for the correction", "known_error": "Only four levels of V to Ni in semiconductors were checked, which were 0.5 eV from measured ones on average and up to 1.2; those tests had no larger supercell, no relaxation in the hybrid and no 4d or 5d guest. This method failed a later check on impurities of many sorts, though it would have passed without the cases in Ge. It missed 6 of 24 measured levels, and we allowed at most a fifth. With each missed one put at a band edge, it was off by 19% of the gap on average, and a guess of mid-gap by 28%. That leaves out 82 more, which it hadn't settled or hadn't been run for. Of the 17 in hosts other than Ge it missed 3, and was off by 14%, against that guess's 25%."}, "notes": ["Charges from +3 to −1 were calculated, in a supercell of 78 atoms whose images lie 9.9 Å apart. There, at one mean-value k-point, away from Γ, VASP relaxed eleven defect structures with PBEsol, and then, with r²SCAN, the best at each charge that the defect held. A relaxation stops, often at its first step in the second functional, once it is predicted to gain under 4 meV more in the first or 8 meV in the second, and that gain is counted. One that runs out of steps may have up to 50 meV left. The size correction (after Kumagai and Oba) uses a static permittivity of 9.8.", "VASP then relaxed the perfect cell and five of the defect's structures in DD-RSH-CAM, on the same lattice. The perfect cell's atoms hardly moved. The valence-band top is the perfect cell's highest level, moved by r²SCAN's step from its k-point to the true top, and the gap of 8.6 eV is DD-RSH-CAM's by our DFT code. DD-RSH-CAM's share of exact exchange falls from 100% at short range to 33% at long range, which is the inverse of the crystal's electronic permittivity, and is half way between at 0.3 Å.", "Where Au has a partly filled d or f shell, its levels are less sure, since its starting structures and spins come from semilocal functionals, and a hybrid too can misplace such a shell.", "No charge more positive than +3 was calculated, though it may reach one, so a level may be missing. Each charge's spin was chosen at a k-point that splits degenerate levels, and in PBEsol unless another came close there, so a higher one may be the true one. Only its likeliest places were calculated, so a lower one may have been missed. Only the nearest neighbours are listed, so longer bonds may be left out.", "In our tests on nine oxides of Zn, Cd or main-group metals, DD-RSH-CAM's gap was always wider than the measured one, by 0.7 eV on average. So this gap may be too wide, and levels may lie nearer one edge or both than is given.", "Spin–orbit coupling is left out, though it is strong in the 5d shell of Au, so any level or spin that involves that shell is less sure.", "The remaining notes are on the crystal's structure and ground state.", "The gap in r²SCAN is typically 20 to 30% too narrow, by our tests."], "caution": "Some of these results are doubtful; see the notes after them.", "structure": {"cell": {"a": 4.204}, "sites": [["Mg", "4a", 0, 0, 0], ["O", "4b", 0.5, 0.5, 0.5]], "relaxed_in": "r²SCAN", "starting_structure": "a measured one from the Crystallography Open Database"}, "values": {"host_band_gap_eV": 8.57, "stable_charges": [3, 1, 0, -1], "further_charges_may_be_stable": true, "transition_levels": [{"charges": "+3/+1", "above_valence_band_eV": 2.17, "below_conduction_band_eV": 6.39}, {"charges": "+1/0", "above_valence_band_eV": 6.51, "below_conduction_band_eV": 2.05}, {"charges": "0/-1", "above_valence_band_eV": 6.8, "below_conduction_band_eV": 1.77}]}, "ground_state": {"method": "r²SCAN", "program": "our DFT code", "energy_above_hull_meV_per_atom": 0, "magnetic_order": "none"}, "notes_on_the_results": {"notes": ["With r²SCAN, VASP also relaxed the states that are stable or nearly so in a larger supercell, of 160 atoms whose images lie 12.6 Å apart, and corrected them likewise. That changed their energies by −0.40 eV at +3, −0.28 eV at +2, −0.18 eV at +1, −0.16 eV at 0 and −0.14 eV at −1. DD-RSH-CAM wasn't run in that cell, and its energies at those charges are given the same changes. A still larger cell might move a level by up to as much again, either way.", "As the Fermi level rises through the gap, the defect's charge goes from +3 to +1, then 0, then −1. (+3/+1) lies 2.17 eV above the valence-band top and 6.39 eV below the conduction-band bottom. It takes more than one electron at once, but there the charge +2 lies 0.03 eV higher, so near that a negative U isn't shown. (+1/0) lies 6.51 eV above the valence-band top and 2.05 eV below the conduction-band bottom. (0/−1) lies 6.80 eV above the valence-band top and 1.77 eV below the conduction-band bottom.", "Counting from the valence-band top, the study from r²SCAN's energies, in HSE06's gap of 6.5 eV, has (+3/+2) at 0.83 eV; (+2/+1) at 1.13 eV; (+1/0) at 5.19 eV; (0/−1) at 5.38 eV. That puts (+3/+2) 5.71 eV, (+2/+1) 5.41 eV, (+1/0) 1.35 eV and (0/−1) 1.16 eV below HSE06's conduction-band bottom.", "At a charge of +3, it has 4 O at 1.90 to 2.03 Å and 2 Mg at 2.29 Å, and 2 Mg atoms have moved 0.8 Å away from it. At a charge of +1, it has 2 O at 1.94 Å and 2 Mg at 2.24 Å, and 2 Mg atoms have moved 0.7 to 0.8 Å away from it. At a charge of 0, with one unpaired electron and 80% of the atoms' spin on one Au and four O, it has 4 O at 2.24 Å and 4 Mg at 2.31 Å. At a charge of −1, it has 4 Mg at 2.29 Å and 4 O at 2.35 Å.", "The defect's own relaxation in DD-RSH-CAM gained 0.13 eV at +3, 0.15 eV at +2, 0.04 eV at +1, 0.01 eV at 0 and 0.01 eV at −1.", "The following capture's numbers are only for information, and aren't settled, since one of its two states isn't counted as stable. At a charge of +3 the defect can capture an electron from the conduction-band bottom, which frees 6.36 eV. The atoms then move, by 3.0 amu^½ Å in mass-weighted distance, and give 2.23 eV to phonons, so the emission peaks at 4.13 eV. Of that relaxation, 0.47 eV is the correction for the cell's size, mostly for the ions' polarisation beyond it. The motion and its forces are only those within the cell. By the forces that set off that motion, the phonons' mean energy is 72 meV, and so the Huang–Rhys factor is 31. That makes the band 0.94 eV wide at half its height in the cold, and 1.00 eV at 300 K. The two states' parabolas cross 1.9 eV up, which is the classical barrier to capture without light. Any error in DD-RSH-CAM's gap passes into these energies. This capture is at the level (+3/+2), 2.21 eV above the valence-band top and 6.36 eV below the conduction-band bottom. That isn't among the levels above, since the state at a charge of +2 misses being stable by 0.03 eV where it comes nearest. In that state, with one unpaired electron and 85% of the atoms' spin on one Au and two O, it has 3 O at 1.92 to 2.31 Å and 2 Mg at 2.25 Å, and 2 Mg atoms have moved 0.7 to 0.8 Å away from it.", "The functionals r²SCAN, HSE06 and DD-RSH-CAM agree that this defect can turn positive (a donor level) or negative (an acceptor level), but not on its charges: in r²SCAN and HSE06 it is stable at a charge of +3, +2, +1, 0 and −1; in DD-RSH-CAM at +3, +1, 0 and −1. A level counts here however deep it is, and needn't dope the crystal. Further charges may be stable in each. Of the levels that can be compared, (+1/0) differs most: r²SCAN, HSE06 and DD-RSH-CAM put it 79%, 80% and 76% of the way up their gaps, and differ by 4% of the gap. These results aren't independent: each hybrid starts from r²SCAN's structures and spins and tries no other charge, and r²SCAN takes HSE06's band edges.", "Across a series of dopants between the atoms in this crystal, r²SCAN, HSE06 and DD-RSH-CAM mostly agree on the trend of the levels that all three give as values. Among 10 dopants, 93 pairs of those levels have the same charges and lie at least 5% of the gap apart in some functional, and all three put 79 of these pairs in the same order. That leaves out any level that one of them doesn't settle, on which they may agree less. On whether a dopant can turn positive, negative, both or neither anywhere in the gap, they agree for 8 of the 9 whose stable charges all three give.", "The remaining notes are on the crystal's structure and ground state.", "Learned potentials relaxed some other structures of this formula and put them higher, and DFT didn't calculate them, so one may still be lower."]}, "run_times": {"this_property": ["Our DFT code, r²SCAN DFPT permittivity and Born charges with their ground state (2 atoms, 8×8×8 k-mesh, further k-points of its own for the field's response): 7 s on 4 vCPUs (Intel Xeon).", "Our DFT code, RPA@r²SCAN dielectric matrix at one q-point with its ground state (2 atoms, 3×3×3 k-mesh, 167 empty bands, 150 eV screening cutoff): 1 s on 4 vCPUs (Intel Xeon).", "Our DFT code, DD-RSH-CAM single point (2 atoms, 7×7×7 k-mesh): 2 s on 16 vCPUs (Intel Xeon).", "Our DFT code, r²SCAN single point (2 atoms, 8×8×8 k-mesh): 4 s on 4 vCPUs (Intel Xeon).", "Our DFT code, HSE06 single point (2 atoms, 7×7×7 k-mesh): 2 s on 16 vCPUs (Intel Xeon).", "Our DFT code, r²SCAN single point with band energies (2 atoms, 10×10×10 k-mesh, bands at 4 k-points): 6 s on 4 vCPUs (Intel Xeon).", "Our DFT code, r²SCAN DFPT Γ-point phonons, permittivity and Born charges with their ground state (2 atoms, 8×8×8 k-mesh, further k-points of its own for the field's response): 7 s on 4 vCPUs (Intel Xeon).", "pydefect, finite-size charge corrections, 22 runs: 2 to 4 s each on 4 vCPUs, summing to 52 s.", "Its runs, timed or not, include those on the perfect crystal, and the semilocal search for the defect's structures."]}}